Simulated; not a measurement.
{"material": "amorphous Ta₉₀Si₁₀ oxide", "family": "optical oxide films and glasses", "design": {"base": "Ta", "second": "Si", "second_percent": 10, "third": null, "third_percent": 0, "fourth": null, "fourth_percent": 0}, "nominal_atomic_percent": {"O": 71.01, "Si": 2.9, "Ta": 26.09}, "method": "One cell of this glass, which learned potentials quenched from the melt and DFT then relaxed. One cell's values scatter about the glass's. Springs kept the hot anions from pairing. So fast a quench leaves more disorder than a real glass has, and the composition may really crystallise or unmix. VASP then calculated the cells in r²SCAN+rVV10 at one k-point, without spin. A cell counts as relaxed if no force is over 0.15 eV/Å. A learned potential proposes how the ions follow a strain or a field, and directions in which it slides are pinned. That can leave one cell's modulus a fifth too high. The moduli are Voigt's averages, an upper bound. Neighbours are counted within 1.32 times the cation's usual distance to its three nearest anions, and their means are over the cations. The mean bond length averages each kind of bond's median. The formation energy is from the elements' crystals and molecules, whose runs had their own cutoff and k-meshes, with no correction. The electrons' responses are plain r²SCAN's. The spectrum is of independent electrons on a finer mesh, with the empty bands raised by HSE06's shift. Tauc's line is fitted where α is 30,000 to 200,000 per cm, and no gap is given where it ends well below the cells' lowest transitions. The index is at 633 nm, from ε∞ in a finite field, with that spectrum's dispersion.", "check_against_measurements": {"summary": "Against measurements on dense films and bulk glasses of oxides and oxynitrides, this method's mean error, and its root-mean-square error in a change, were: density 1% low and 5% (45 cases); Young's modulus 18% low and 21% (29 cases); index 1% high and 3% (34 cases); dielectric constant κ 3% low and 37% (76 cases); Tauc gap 13% low and 23% (31 cases, and 1 with no value). Over amorphous materials of all sorts, they were 1% high and 2% for 50 bond lengths, and 1% high and 13% for 53 coordination numbers. No formation energy or thermal conductivity was compared.", "properties": {"density": {"bar": "met", "least_change_taken_as_resolved": "12%"}, "Young's modulus": {"bar": "missed, with an error in a change of 21% (23% among films), against a bar of 11% and 64% for predicting no change", "least_change_taken_as_resolved": "26%"}, "refractive index": {"bar": "missed, with an error in a change of 4.1% among films, against a bar of 3.5% and 19% for predicting no change", "least_change_taken_as_resolved": "7%"}, "dielectric constant κ": {"bar": "missed, with an error in a change of 37% (45% among films), against a bar of 15% and 90% for predicting no change", "least_change_taken_as_resolved": "57%"}, "Tauc gap": {"bar": "missed, with an error in a change of 23%, against a bar of 9% and 39% for predicting no change", "least_change_taken_as_resolved": "26%"}, "mean bond length": {"bar": "missed, with an error in a change of 2.7% among films, against a bar of 2% and 22% for predicting no change", "least_change_taken_as_resolved": "4%"}, "mean coordination number": {"bar": "missed, with an error in a change of 13% (15% among films), against a bar of 10% and 69% for predicting no change", "least_change_taken_as_resolved": "17%"}}}, "atoms_in_the_cell": {"O": 71, "Si": 3, "Ta": 26}, "density_g_per_cm3": 7.009, "youngs_modulus_gpa": 93.892, "mean_coordination": 5.448, "mean_bond_length_angstrom": 1.926, "formation_energy_ev_per_atom": -3.019, "static_dielectric_constant": 16.025, "refractive_index": 2.05, "tauc_gap_ev": 4.808, "bulk_modulus_gpa": 64.032, "shear_modulus_gpa": 37.389, "electronic_dielectric_constant": 4.036, "hse06_gap_between_levels_at_gamma_ev": 4.797, "failures": [], "structure_from_the_learned_potential": {"cubic_cell_side_angstrom": 11.334, "positions_angstrom": {"O": [[2.971, 2.092, 4.25], [3.321, 8.417, 10.699], [5.149, 8.058, 7.421], [1.75, 10.224, 0.31], [4.074, 9.809, 2.15], [5.869, 7.067, 10.38], [10.338, 10.841, 7.311], [0.046, 3.337, 10.668], [7.268, 7.651, 1.21], [5.178, 0.361, 4.081], [7.868, 7.947, 6.661], [11.24, 8.627, 10.992], [9.471, 8.232, 4.673], [5.644, 9.616, 9.238], [9.104, 3.124, 8.999], [6.155, 10.169, 0.401], [10.377, 5.421, 8.523], [0.131, 9.324, 5.615], [11.165, 3.418, 6.755], [3.008, 6.054, 3.721], [7.4, 0.675, 9.774], [1.492, 1.336, 1.327], [10.307, 5.714, 5.157], [2.964, 2.876, 10.646], [4.361, 4.158, 2.583], [6.125, 5.468, 6.595], [2.417, 10.901, 3.42], [4.671, 7.212, 1.786], [11.1, 6.108, 11.14], [8.366, 3.942, 6.13], [1.087, 10.669, 8.838], [7.796, 5.005, 1.303], [7.29, 6.626, 4.355], [6.197, 9.404, 3.39], [2.601, 3.738, 6.32], [3.577, 6.393, 8.842], [4.158, 4.011, 8.443], [3.169, 9.299, 8.443], [1.904, 4.355, 1.547], [9.635, 2.001, 2.284], [5.239, 3.246, 5.117], [1.162, 0.886, 6.443], [8.748, 6.832, 10.271], [6.576, 4.489, 10.3], [4.845, 0.375, 8.312], [5.542, 2.121, 10.548], [4.104, 1.435, 1.899], [1.064, 7.645, 9.084], [1.888, 6.928, 1.388], [0.277, 8.839, 2.573], [0.428, 3.292, 4.264], [6.51, 2.931, 8.154], [10.97, 0.007, 3.639], [4.667, 7.844, 4.853], [8.268, 0.144, 3.482], [9.604, 1.912, 4.857], [5.793, 9.977, 5.814], [3.397, 10.469, 5.908], [1.382, 4.564, 8.628], [6.661, 2.592, 2.827], [2.456, 8.589, 4.344], [0.049, 1.656, 8.615], [9.034, 4.363, 3.495], [7.014, 1.562, 5.843], [4.148, 5.107, 0.115], [8.304, 10.41, 5.956], [3.937, 0.043, 11.053], [2.696, 6.519, 6.262], [9.988, 6.787, 2.245], [8.177, 2.679, 0.26], [9.973, 8.25, 8.085]], "Si": [[9.679, 0.973, 3.539], [3.13, 7.181, 4.849], [0.315, 0.302, 7.762]], "Ta": [[7.354, 6.229, 11.252], [5.813, 8.801, 1.682], [10.06, 3.755, 5.208], [6.352, 7.236, 5.995], [4.536, 7.885, 9.368], [7.029, 11.329, 4.926], [1.618, 2.464, 5.431], [2.921, 11.293, 1.368], [7.514, 2.563, 9.851], [2.788, 5.135, 7.645], [9.666, 9.191, 6.464], [9.162, 6.576, 3.942], [5.622, 11.296, 10.195], [10.602, 7.0, 9.424], [6.583, 3.502, 6.41], [4.668, 3.795, 10.223], [10.954, 3.508, 8.765], [1.684, 9.261, 9.952], [3.402, 5.768, 1.857], [4.686, 2.519, 3.35], [8.192, 3.288, 2.084], [0.831, 9.865, 3.962], [1.516, 2.97, 0.434], [0.11, 7.408, 1.123], [4.251, 9.958, 4.232], [4.548, 10.117, 7.396]]}}, "structure_relaxed_by_dft": {"cubic_cell_side_angstrom": 11.196, "positions_angstrom": {"O": [[2.862, 2.095, 4.103], [3.2, 8.112, 10.553], [5.095, 7.935, 7.336], [1.715, 9.99, 0.292], [4.039, 9.643, 2.11], [5.816, 7.288, 10.569], [10.17, 10.763, 7.211], [11.143, 3.327, 10.586], [7.395, 7.614, 1.376], [5.058, 0.38, 4.055], [7.817, 7.793, 6.574], [11.073, 8.501, 10.757], [9.325, 8.244, 4.527], [5.61, 9.499, 9.114], [8.995, 3.028, 8.791], [6.118, 10.09, 0.403], [10.192, 5.325, 8.363], [0.158, 9.142, 5.621], [11.055, 3.359, 6.643], [2.992, 5.872, 3.768], [7.346, 0.716, 9.693], [1.434, 1.263, 1.291], [10.128, 5.746, 5.137], [2.879, 2.92, 10.517], [4.395, 4.081, 2.518], [5.944, 5.385, 6.499], [2.396, 10.759, 3.382], [4.72, 7.086, 1.861], [11.109, 6.001, 10.988], [8.187, 3.946, 6.046], [1.112, 10.485, 8.637], [7.458, 4.972, 1.447], [7.142, 6.558, 4.244], [6.178, 9.373, 3.363], [2.47, 3.856, 6.103], [3.999, 5.973, 8.829], [3.96, 3.647, 8.177], [3.172, 9.096, 8.371], [1.879, 4.301, 1.59], [9.568, 2.002, 2.22], [5.051, 3.198, 5.065], [1.146, 0.869, 6.295], [8.678, 6.669, 10.23], [6.475, 4.578, 10.139], [4.798, 0.4, 8.197], [5.448, 2.179, 10.436], [4.064, 1.369, 1.817], [1.109, 7.419, 8.883], [1.911, 6.893, 1.483], [0.213, 8.818, 2.511], [0.328, 3.292, 4.122], [6.366, 2.944, 8.103], [10.893, 0.085, 3.691], [4.611, 7.771, 4.762], [8.225, 0.081, 3.374], [9.39, 1.944, 4.794], [5.727, 9.828, 5.736], [3.302, 10.281, 5.855], [1.383, 4.54, 8.564], [6.622, 2.454, 2.86], [2.396, 8.442, 4.241], [0.153, 1.632, 8.541], [8.934, 4.381, 3.444], [6.884, 1.536, 5.754], [4.061, 5.084, 0.108], [8.167, 10.296, 5.894], [3.84, 0.009, 10.847], [2.716, 6.564, 6.297], [9.934, 6.652, 2.182], [8.154, 2.825, 0.238], [9.849, 8.19, 8.048]], "Si": [[9.578, 0.996, 3.492], [3.089, 7.07, 4.808], [0.333, 0.305, 7.628]], "Ta": [[7.239, 6.182, 0.016], [5.848, 8.674, 1.656], [9.891, 3.789, 5.169], [6.267, 7.127, 5.899], [4.517, 7.748, 9.281], [6.95, 11.165, 4.785], [1.523, 2.485, 5.298], [2.861, 11.109, 1.328], [7.43, 2.598, 9.731], [2.793, 5.056, 7.544], [9.54, 9.085, 6.402], [9.018, 6.56, 3.843], [5.561, 11.195, 10.068], [10.487, 6.877, 9.308], [6.424, 3.41, 6.325], [4.562, 3.831, 9.97], [10.85, 3.463, 8.675], [1.64, 9.072, 9.771], [3.414, 5.668, 1.865], [4.63, 2.425, 3.301], [8.088, 3.266, 2.094], [0.81, 9.745, 3.954], [1.444, 2.941, 0.463], [0.16, 7.342, 1.106], [4.173, 9.805, 4.157], [4.523, 9.985, 7.298]]}}, "run_times": ["melt and quench on the learned potential PET-MAD-S 1.6, 6 runs (100 atoms): 4,510 to 5,282 s each on 4 vCPUs (AMD EPYC, Intel Xeon).", "r²SCAN+rVV10 relaxation in VASP, 6 runs (100 atoms): 278 to 1,186 s each on 16 vCPUs (AMD EPYC, Intel Xeon).", "r²SCAN response to a field in VASP, 4 runs (100 atoms): 1,185 to 2,287 s each on 16 vCPUs (AMD EPYC, Intel Xeon).", "r²SCAN response to a field in VASP (again, by damped steps, as the Born charges had missed their sum rule), 4 runs (100 atoms): 3,144 to 5,110 s each on 16 vCPUs (AMD EPYC).", "r²SCAN+rVV10 force constants in VASP, 4 runs (100 atoms): 480 to 802 s each on 16 vCPUs (AMD EPYC, Intel Xeon).", "r²SCAN+rVV10 elastic constants in VASP, 6 runs (100 atoms): 805 to 1,186 s each on 16 vCPUs (AMD EPYC, Intel Xeon).", "HSE06 levels in VASP, 4 runs (100 atoms): 197 to 273 s each on 16 vCPUs (AMD EPYC, Intel Xeon).", "r²SCAN optical spectrum in VASP, 4 runs (100 atoms): 574 to 977 s each on 16 vCPUs (AMD EPYC)."]}